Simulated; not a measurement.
{"formula": "BiMoO4F", "space_group": "P2_1/c", "property": "refractive index and optical absorption", "method": {"name": "r²SCAN by independent particles, moved to HSE06's gap, without excitons, local fields, phonons or spin–orbit coupling", "program": "dft", "known_error": "In our tests on 54 crystals with direct gaps over 1.2 eV, it missed the refractive index measured below the gap by 3% on average, while Abbe numbers were about a quarter too high, and absorption near the edge was often only half the measured."}, "notes": ["If p, d or f levels of Bi form a band edge, spin–orbit coupling mixes them, which can brighten a weak or forbidden transition, though not one that parity forbids.", "The onsets share the error of HSE06's gap. In our tests on 35 oxides of early transition metals to which it gave over 4 eV, HSE06's gap was always wider than the measured one, mostly an edge of absorption, by 1.0 eV on average.", "The remaining notes are on the crystal's structure and ground state.", "With spin–orbit coupling a gap in r²SCAN is usually too narrow, so it needn't be nearer the real one than the gap without."], "caution": "Some of these results are doubtful; see the notes after them.", "structure": {"cell": {"a": 5.309, "b": 12.656, "c": 6.876, "beta": 113.35}, "sites": [["Bi", "4e", 0.1326, 0.0584, 0.3005], ["Mo", "4e", 0.4283, 0.1441, 0.8711], ["O", "4e", 0.2033, 0.0662, 0.9518], ["O", "4e", 0.2584, 0.6557, 0.4125], ["O", "4e", 0.3016, 0.2282, 0.2918], ["O", "4e", 0.4874, 0.076, 0.6647], ["F", "4e", 0.0696, 0.5976, 0.9823]], "relaxed_in": "r²SCAN", "starting_structure": "a guess, made by putting other elements into another crystal's structure, and relaxing or resizing it with learned potentials"}, "values": {"refractive_index_at_long_wavelengths": 2.13, "electronic_permittivity": 4.53, "refractive_index_at_589_nm": 2.2, "refractive_index_at_589_nm_by_polarisation": {"at 31° from c": 2.15, "along b": 2.22, "at 55° from a": 2.23}, "birefringence_at_long_wavelengths": 0.074, "birefringence_at_589_nm": 0.084, "abbe_number": 21, "onset_of_direct_absorption_at_1_per_μm_eV": 4.3, "onset_above_band_gap_eV": 0.17, "onset_of_direct_absorption_at_10_per_μm_eV": 4.36, "direct_absorption_at_589_nm_per_μm": 0, "efficiency_of_an_ideal_solar_cell_0.5_μm_thick_by_direct_absorption_percent": 0.0}, "ground_state": {"method": "r²SCAN", "program": "dft", "energy_above_hull_meV_per_atom": 0, "magnetic_order": "none"}, "notes_on_the_results": {"notes": ["Every transition is moved up by 0.80 eV, which makes the least direct gap 4.27 eV, as in HSE06. The band gap in HSE06 is 4.12 eV, and without phonons nothing is absorbed between the two.", "The transition across r²SCAN's least direct gap, at Γ, is forbidden or nearly so: its Kane energy 2|p|²/m is under 0.01 eV. The first transition at that point whose mean Kane energy is 1 eV or more lies 0.54 eV higher. But absorption is strong just above that gap, so the transition across the least direct gap doesn't describe the edge.", "The polarisations' onsets lie close together: their spread, from where one reaches 1 per μm to where all do, is 0.07 eV.", "Up to 11 eV, the mean ε₂, smoothed by 0.1 eV, has peaks of 5.8 at 5.8 eV and 6.6 at 8.3 eV.", "Spin–orbit coupling, which is left out, narrows the least direct gap by 0.33 eV, and may move the onsets by as much.", "The remaining notes are on the crystal's structure and ground state.", "Without spin–orbit coupling, a wide gap in r²SCAN of an oxide of Bi is typically within about 10% of the measured edge of absorption."]}, "run_times": {"this_property": ["HSE06 single point with band energies (28 atoms, 12 k-points, bands at 8 k-points): 33 s on 16 vCPUs (AMD EPYC).", "r²SCAN single point with independent-particle optics (28 atoms, 48 k-points, 229 bands, k·p interpolation between the k-points): 57 s on 16 vCPUs (AMD EPYC).", "r²SCAN single point with independent-particle optics (28 atoms, 48 k-points, 1 k-point for the optics, 66 empty bands): 25 s on 16 vCPUs (AMD EPYC).", "Together these used 31 vCPU-minutes."]}}